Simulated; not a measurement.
{"formula": "Ba3As4", "space_group": "Fdd2", "property": "surface energy and band edges", "of": {"face": "(1 0 1)", "terminations": ["2 As, with 3 Ba at 0.53 Å beneath it as cut", "2 As, with 3 Ba at 0.48 Å beneath it as cut"]}, "method": {"name": "r²SCAN+rVV10 on a slab, with HSE06 for the band edges that are marked so", "program": "dft", "known_error": "In our tests on ten faces, ionisation energies were on average 0.4 eV off in HSE06 and 0.8 in r²SCAN, and up to 1.1 and 1.7 too low (MgO), and seven faces' affinities 0.3 and 0.4 eV off on average, and up to 0.9 and 1.2; the surface energy is untested."}, "notes": ["The band edges given are the crystal's own.", "Broken As–As bonds may be left dangling, and a face that rebonds can have a far lower energy and other band edges.", "The surface stress is rough: in our test on one face of a metal, it went from 0.8 to 1.9 N/m with the mesh and the thickness.", "The cut breaks 15.3 Ba–As (3.27 to 3.48 Å) and 1.3 As–As (2.46 Å) bonds per nm², for the two new faces together.", "The slab's two sides differ, so its energy and stress are their means, and any pair of numbers is in the order of the terminations.", "The slab is bare and stoichiometric. A learned potential (PET-OMat) chose its cut and starting positions, from which r²SCAN+rVV10 relaxed it, with its middle held. A reconstruction may have been missed."], "caution": "Some of these results are doubtful; see the notes after them.", "values": {"mean_surface_energy_J_per_m2": 0.69, "ionisation_energy_eV": [3.7, 3.29], "electron_affinity_eV": [3.08, 2.67], "ionisation_energy_hse06_eV": [3.92, 3.4], "electron_affinity_hse06_eV": [2.9, 2.39], "work_function_eV": [3.61, 3.21], "mean_tensile_surface_stress_averaged_over_directions_N_per_m": 0.5, "outer_atoms_move_out_from_slab_middle_A": [{"As": {"least": -0.3, "greatest": 0.06}}, {"As": -0.11}]}, "structure": {"cell": {"a": 15.421, "b": 18.823, "c": 6.309}, "sites": [["Ba", "8a", 0, 0, 0], ["Ba", "16b", -0.001, 0.1675, 0.4907], ["As", "16b", 0.083, 0.0002, 0.4967], ["As", "16b", 0.0901, 0.3288, 0.498]], "relaxed_in": "r²SCAN+rVV10", "starting_structure": "a calculated one, made by putting other elements into a structure from the Materials Project or the Crystallography Open Database and relaxing it with the learned potential PET-OMat", "slab": {"atoms": 84, "thickness_A": 17.5, "surface_cell": {"a": 8.33, "b": 18.82, "gamma": 90.0}}}, "ground_state": {"method": "r²SCAN+rVV10", "program": "dft", "energy_above_hull_meV_per_atom": 0, "magnetic_order": "none"}, "notes_on_the_results": {"notes": ["The slab has no gap, because its faces have states of their own or charge passes between them. Moments or a larger reconstruction could open a gap and lower the energy.", "HSE06 was run on a mesh that is coarse for a slab with no gap, so its band edges are less sure.", "Another cut of this face, which the learned potential puts about as low or lower, wasn't calculated to the end or failed a check.", "The remaining notes are on the crystal's structure and ground state.", "At its size, the gap in r²SCAN+rVV10 is typically 20 to 40% too narrow, by our tests, and can be under half the real one."]}, "run_times": {"this_property": ["The learned potential PET-OMat, first guess at the structure, which DFT may not use (14 atoms): 8 s on 4 vCPUs (AMD EPYC).", "The learned potential PET-OMat, screening and relaxations of candidate slabs, 3 runs (at most 128 atoms): from 47 s (1 face) to 4.0 min (16 faces) on 16 vCPUs, summing to 5.8 min.", "r²SCAN+rVV10 relaxation in a fixed cell, 7 runs (cell with vacuum): from 29 s (28 atoms, 12 k-points, 5 steps) to 3.4 min (84 atoms, 10 k-points, 6 steps) on 16 vCPUs (AMD EPYC), summing to 9.6 min.", "r²SCAN+rVV10 single point, 13 runs: from 12 s (28 atoms, 6 k-points, cell with vacuum) to 3.6 min (84 atoms, 21 k-points, cell with vacuum) on 16 vCPUs (AMD EPYC), summing to 21 min.", "r²SCAN+rVV10 single point, 4 runs: from 23 s (28 atoms, 6 k-points, cell with vacuum) to 37 s (14 atoms, 80 k-points) on 4 vCPUs (AMD EPYC), summing to 2.0 min.", "r²SCAN+rVV10 single point with band energies, 2 runs (42 atoms, cell with vacuum): 78 s (15 k-points, bands at 17 k-points) and 81 s (20 k-points, bands at 20 k-points) on 16 vCPUs (AMD EPYC).", "r²SCAN+rVV10 single point with band energies, 2 runs (14 atoms, bands at 1 k-point): 15 s (45 k-points) and 21 s (75 k-points) on 4 vCPUs (AMD EPYC).", "HSE06 single point with band energies (14 atoms, 45 k-points, bands at 2 k-points): 38 s on 32 vCPUs (AMD EPYC).", "HSE06 single point, 3 runs (6 k-points, cell with vacuum): from 70 s (28 atoms) to 11 min (56 atoms) on 16 vCPUs (AMD EPYC), summing to 13 min.", "Together these used 14 vCPU-hours.", "These runs were for 4 cuts of its faces together."]}}